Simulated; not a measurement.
{"formula": "HfNiRuGa", "space_group": "F-43m", "property": "Bader charges", "method": {"name": "r²SCAN, with Bader's analysis of the density", "program": "our DFT code", "known_error": "In our tests on over 100 crystals, our DFT code's and VASP's mean charges of an element differed by 0.01 e in the median, and by about 0.3 e at most, in perchlorates, where our DFT code's match a calculation with all the electrons."}, "notes": ["A Bader charge is not an oxidation state: in a salt it's usually smaller, and in an alloy it also counts how the atoms share the space.", "Our own script averages the atoms' charges, and gives any maximum of the density on a bond between two like atoms of a non-metal or metalloid to those atoms.", "Electrons between the atoms, as in an electride, count as an atom's unless the density has a maximum there.", "The values leave out spin–orbit coupling."], "caution": "The crystal's structure or ground state is in some doubt; see the notes after the results.", "values": {"mean_charges_e": {"Hf": 1.58, "Ni": -0.53, "Ru": -1.2, "Ga": 0.15}, "mean_basin_volumes_Å3": {"Hf": 12.4, "Ni": 13.7, "Ru": 18.8, "Ga": 13.3}}, "structure": {"cell": {"a": 6.153}, "sites": [["Hf", "4a", 0, 0, 0], ["Ni", "4c", 0.25, 0.25, 0.25], ["Ru", "4d", 0.75, 0.75, 0.75], ["Ga", "4b", 0.5, 0.5, 0.5]], "relaxed_in": "r²SCAN", "starting_structure": "a calculated one from the Open Quantum Materials Database"}, "ground_state": {"method": "r²SCAN", "program": "our DFT code", "energy_above_hull_meV_per_atom": 86, "magnetic_order": "ferromagnetic", "kind_of_order_is_decided_in_this_method": false}, "notes_on_the_results": {"notes": ["The remaining notes are on the crystal's structure and ground state.", "The magnetic order is undecided, since the lowest states are too close to rank with confidence. DFT often gives a metal weak moments that the real one lacks, so this one's may not be real."]}, "run_times": {"this_property": ["Our DFT code, r²SCAN single point with Bader charges (4 atoms, 15×15×15 k-mesh, spin-polarised): 79 s on 4 vCPUs (Intel Xeon)."]}}